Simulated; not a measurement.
{"formula": "Be", "space_group": "P6_3/mmc", "property": "Seebeck coefficient against doping and temperature", "of": {"carriers": "electrons"}, "method": {"name": "Boltzmann equation at a constant relaxation time, on HSE06's bands with spin–orbit coupling, as our own script fitted them to its levels and r²SCAN's", "program": "The DFT code and BoltzTraP2 26.3.1", "known_error": "In our tests on five undoped semimetals at 300 K, it had the wrong sign in two, and missed the measured coefficients by 8 to 79 μV/K, while it gave another, Fe₂VAl, a false gap of about 1 eV. In later tests with the DFT code on ScAs and WSi₂, whose bands overlap by over 1 eV, it had the right signs, and missed their small coefficients by up to 7 μV/K. Our only test on a doped crystal whose bands overlap by over 0.1 eV in r²SCAN was Cu₃SbSe₄, which is really a semiconductor, and there it missed measured coefficients by up to 370 μV/K."}, "notes": ["Each mass is that of one parabolic band with as many electrons and the same conductivity or Seebeck coefficient. Those are of the electrons alone, and count the undoped crystal's own among them. The Seebeck mass is null where no such band was found.", "The values without an axis are for grains of all orientations side by side.", "While one sign of carrier conducts, the coefficient depends on how the relaxation time changes with energy, and not on its length. The second set of values has scattering in proportion to the density of states, which in doped crystals missed measurements by more, nearly always falling short, and sometimes had the wrong sign. Among undoped semimetals it had the measured sign in CoSi, NbP, NbAs, TaAs and ScAs, but on r²SCAN's bands not in Fe₂VAl.", "Doping only moves the Fermi level in the static crystal's bands, which is crude at 10²¹ per cm³. Phonon drag and polarons are left out, and whether the crystal can be so doped or so heated isn't calculated."], "caution": "Some of these results are doubtful; see the notes after them.", "values": {"seebeck_coefficient_microvolt_per_K": null}, "structure": {"cell": {"a": 2.261, "c": 3.571}, "sites": [["Be", "2c", "1/3", "2/3", 0.25]], "relaxed_in": "r²SCAN", "starting_structure": "a measured one from the Crystallography Open Database"}, "ground_state": {"method": "r²SCAN", "program": "dft", "energy_above_hull_meV_per_atom": 0, "magnetic_order": "none"}, "notes_on_the_results": {"notes": ["The fit to HSE06's levels misses by more than our check allows. The interpolation puts a band edge 246 meV beyond every calculated level, which is more than our check allows. So the figures are only a guide, and aren't counted as this crystal's values.", "The bands are r²SCAN's, corrected by a fit to HSE06's own levels at 136 k-points. Near the edges the fit misses a point that is left out of it by about 89 meV, on average.", "The bands have an overlap of 2.36 eV, against an overlap of 1.96 eV in r²SCAN with spin–orbit coupling. A narrow gap or an overlap can change much with the method, and these results with it.", "Within 0.3 eV of their bottom, the conduction bands have minima at a point near k = (0.33, 0.33, 0.17) (4 valleys). Here k is in the reciprocal axes of the conventional cell. Near the conduction band's bottom the fit misses one of HSE06's own levels by 30 meV, so a valley there may be only the fit's, and the electrons' masses and coefficients may be well off. Valleys with a barrier of under 15 meV between them count as one.", "BoltzTraP2 interpolated the bands from 684 k-points that symmetry leaves distinct, and misses further points in and around the overlap by about 4 meV.", "If the real crystal has a gap, even HSE06 may leave it too narrow or closed, since the structure was relaxed without one, which can move the bonds that set it.", "The undoped crystal's own electrons and holes change the coefficient by 10 μV/K or more up to 10²⁰ per cm³ at 300 K, up to 10²¹ at 600 K and up to 10²¹ at 900 K, and the second set's often at heavier doping and lower temperature too. Those values, of which some even have their sign reversed, hang on the overlap, and on giving electrons and holes the same relaxation time.", "The undoped values hang on the overlap, and the coefficient above all on the assumption that electrons and holes have the same relaxation time. At 600 and 900 K the two sets disagree even in its sign, so the bands alone don't settle it.", "The highest power factor is sought among the dopings of 10¹⁷ to 10²¹ per cm³ that give the coefficient the carriers' own sign, and leave the Fermi level within 0.5 eV of the overlap. At 600 and 900 K there is no such doping. At 300 K its coefficient is under 100 μV/K in size, so the carriers' own conduction of heat would leave a poor thermoelectric.", "The remaining notes are on the crystal's structure and ground state.", "Learned potentials relaxed some other structures of this formula and put them higher, and DFT didn't calculate them, so one may still be lower."]}, "run_times": {"this_property": ["r²SCAN+SOC single point with band energies, 6 runs (2 atoms, 3,888 k-points): from 7 s (bands at 11 k-points) to 9 s (bands at 285 k-points) on 4 vCPUs (AMD EPYC), summing to 47 s.", "Gaussian-process model of a hybrid's correction to the bands, 5 runs: 1 to 2 s each on 4 vCPUs (AMD EPYC), summing to 8 s.", "HSE06+SOC single point with band energies, 4 runs (2 atoms, 486 k-points, light settings): from 7 s to 11 s (both of those: bands at 20 k-points) on 16 vCPUs, summing to 37 s.", "BoltzTraP2, band interpolation and Boltzmann transport (2 atoms, 4 bands, 684 irreducible k-points): 36 s on 4 vCPUs (AMD EPYC).", "BoltzTraP2, band interpolation and search for valleys (2 atoms, 4 bands, 684 irreducible k-points): 29 s on 4 vCPUs (AMD EPYC).", "Together these used 18 vCPU-minutes."]}}